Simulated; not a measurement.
{"formula": "TbVO4", "space_group": "I4_1/amd", "property": "the elastic constants, and the bulk, shear and Young's moduli", "method": {"name": "small strains, starting from the crystal as relaxed in revTPSS", "program": "VASP 6.6.1", "run_in": "revTPSS", "as_run": ["VASP strained the relaxed crystal, in revTPSS."], "in_general": "The cell is strained slightly along each independent direction, its atoms are relaxed, and the elastic constants are read from the stresses, in the ground state's own method and magnetic order. The moduli are Hill's means for a dense polycrystal at 0 K. They say how a perfect crystal gives at first, and nothing of when it yields or breaks. Our DFT code, VASP or ABINIT gives the forces and stresses, and our own scripts fit the constants to them. Outside our DFT code they also relax the atoms, and they correct VASP's stress for its cutoff.", "caveats": ["Our PAW files hold the 4f electrons of Tb in the core, as those of a trivalent ion, so its 4f moments and levels are left out unless a method treats that shell by name."]}, "notes": ["VASP strained the relaxed crystal, in revTPSS."], "caution": "Some of these results are doubtful; see the notes after them.", "structure": {"origin_choice": 2, "cell": {"a": 7.186, "c": 6.294}, "sites": [["Tb", "4a", 0, 0.75, 0.125], ["V", "4b", 0, 0.25, 0.375], ["O", "16h", 0, 0.0662, 0.2006]], "relaxed_in": "revTPSS", "starting_structure": "a measured one from the Crystallography Open Database"}, "values": {"bulk_modulus_in_GPa": 133, "shear_modulus_in_GPa": 49, "Young's_modulus_in_GPa": 130}, "notes_on_the_results": {"notes": ["Elastic constants in GPa (atoms relaxed under strains of about 1%, x along a and y in the plane of a and b): C₁₁ = 239, C₁₂ = 46.0, C₁₃ = 83.3, C₃₃ = 312, C₄₄ = 44.8, C₆₆ = 15.1.", "A polycrystal, by Hill's mean: bulk modulus 133 GPa, shear modulus 48.7 GPa, Young's modulus 130 GPa, Poisson's ratio 0.34. The crystal is so anisotropic that the mean is only a rough guide, since Reuss's and Voigt's bounds put the shear modulus between 37.9 and 59.5 GPa."]}, "run_times": {"this_calculation": ["The learned potential PET-OMat, finite-difference Hessian to precondition DFT's relaxation, 4 runs (12 atoms): 10 to 13 s each on 4 vCPUs (Intel Xeon), summing to 44 s.", "VASP, revTPSS relaxation in a fixed cell for the elastic constants, 4 runs (12 atoms, 5×5×5 k-mesh): from 3.5 min to 7.2 min (both of those: 3 steps) on 16 vCPUs (AMD EPYC), summing to 21 min.", "Together these used 5.7 vCPU-hours."]}}